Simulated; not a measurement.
{"material": "amorphous Ta₇₄Ti₂₆ oxide", "family": "optical oxide films and glasses", "design": {"base": "Ta", "second": "Ti", "second_percent": 26, "third": null, "third_percent": 0, "fourth": null, "fourth_percent": 0}, "nominal_atomic_percent": {"O": 70.33, "Ta": 21.96, "Ti": 7.72}, "method": "One cell of this glass, which learned potentials quenched from the melt and DFT then relaxed. One cell's values scatter about the glass's. Springs kept the hot anions from pairing. So fast a quench leaves more disorder than a real glass has, and the composition may really crystallise or unmix. VASP then calculated the cells in r²SCAN+rVV10 at one k-point, without spin. A cell counts as relaxed if no force is over 0.15 eV/Å. A learned potential proposes how the ions follow a strain or a field, and directions in which it slides are pinned. That can leave one cell's modulus a fifth too high. The moduli are Voigt's averages, an upper bound. Neighbours are counted within 1.32 times the cation's usual distance to its three nearest anions, and their means are over the cations. The mean bond length averages each kind of bond's median. The formation energy is from the elements' crystals and molecules, whose runs had their own cutoff and k-meshes, with no correction. The electrons' responses are plain r²SCAN's. The spectrum is of independent electrons on a finer mesh, with the empty bands raised by HSE06's shift. Tauc's line is fitted where α is 30,000 to 200,000 per cm, and no gap is given where it ends well below the cells' lowest transitions. The index is at 633 nm, from ε∞ in a finite field, with that spectrum's dispersion.", "check_against_measurements": {"summary": "Against measurements on dense films and bulk glasses of oxides and oxynitrides, this method's mean error, and its root-mean-square error in a change, were: density 1% low and 5% (45 cases); Young's modulus 18% low and 21% (29 cases); index 1% high and 3% (34 cases); dielectric constant κ 3% low and 37% (76 cases); Tauc gap 13% low and 23% (31 cases, and 1 with no value). Over amorphous materials of all sorts, they were 1% high and 2% for 50 bond lengths, and 1% high and 13% for 53 coordination numbers. No formation energy or thermal conductivity was compared.", "properties": {"density": {"bar": "met", "least_change_taken_as_resolved": "12%"}, "Young's modulus": {"bar": "missed, with an error in a change of 21% (23% among films), against a bar of 11% and 64% for predicting no change", "least_change_taken_as_resolved": "26%"}, "refractive index": {"bar": "missed, with an error in a change of 4.1% among films, against a bar of 3.5% and 19% for predicting no change", "least_change_taken_as_resolved": "7%"}, "dielectric constant κ": {"bar": "missed, with an error in a change of 37% (45% among films), against a bar of 15% and 90% for predicting no change", "least_change_taken_as_resolved": "57%"}, "Tauc gap": {"bar": "missed, with an error in a change of 23%, against a bar of 9% and 39% for predicting no change", "least_change_taken_as_resolved": "26%"}, "mean bond length": {"bar": "missed, with an error in a change of 2.7% among films, against a bar of 2% and 22% for predicting no change", "least_change_taken_as_resolved": "4%"}, "mean coordination number": {"bar": "missed, with an error in a change of 13% (15% among films), against a bar of 10% and 69% for predicting no change", "least_change_taken_as_resolved": "17%"}}}, "atoms_in_the_cell": {"O": 71, "Ta": 22, "Ti": 8}, "density_g_per_cm3": 7.071, "youngs_modulus_gpa": 115.072, "mean_coordination": 5.767, "mean_bond_length_angstrom": 1.965, "formation_energy_ev_per_atom": -3.11, "static_dielectric_constant": 29.362, "refractive_index": 2.237, "tauc_gap_ev": 4.301, "bulk_modulus_gpa": 99.811, "shear_modulus_gpa": 43.993, "electronic_dielectric_constant": 4.769, "hse06_gap_between_levels_at_gamma_ev": 4.265, "failures": [], "structure_from_the_learned_potential": {"cubic_cell_side_angstrom": 10.932, "positions_angstrom": {"O": [[1.89, 7.428, 3.244], [3.681, 0.697, 3.481], [4.731, 10.722, 9.003], [2.078, 9.288, 1.451], [4.016, 1.07, 0.782], [2.556, 2.627, 9.34], [4.484, 4.07, 10.792], [2.294, 10.65, 9.963], [6.253, 1.711, 6.831], [3.209, 8.588, 8.15], [0.263, 5.657, 1.253], [6.177, 2.403, 1.229], [4.617, 3.17, 5.385], [5.695, 8.935, 0.282], [3.547, 7.865, 10.704], [1.594, 9.643, 4.687], [6.74, 9.907, 7.688], [7.673, 2.357, 9.531], [8.368, 8.612, 10.598], [1.908, 3.101, 0.846], [6.164, 6.284, 1.292], [6.278, 7.217, 6.306], [2.354, 5.401, 10.54], [1.352, 7.48, 6.238], [9.323, 9.161, 7.608], [8.483, 2.631, 5.555], [6.875, 4.955, 9.464], [0.884, 9.904, 7.475], [10.771, 4.262, 10.025], [6.944, 6.741, 3.757], [2.978, 0.056, 6.214], [8.986, 0.355, 3.661], [4.371, 5.749, 4.443], [10.296, 10.004, 9.645], [1.958, 4.673, 3.109], [8.861, 8.073, 5.214], [10.571, 9.792, 1.563], [0.11, 1.559, 8.956], [6.757, 4.551, 6.584], [5.628, 7.456, 8.846], [4.543, 5.136, 8.147], [8.021, 7.164, 8.071], [6.32, 1.438, 4.03], [6.95, 0.015, 10.192], [2.314, 4.969, 5.887], [5.285, 2.136, 9.35], [7.8, 4.291, 0.872], [4.818, 8.28, 2.983], [6.771, 9.531, 5.046], [1.895, 2.531, 4.845], [8.975, 5.828, 2.495], [3.915, 8.385, 5.566], [10.825, 0.988, 6.129], [6.181, 10.794, 2.139], [10.66, 6.582, 8.176], [8.644, 0.471, 1.138], [10.758, 3.947, 6.571], [3.588, 6.029, 1.716], [1.717, 5.213, 8.3], [10.369, 2.593, 3.46], [4.089, 3.321, 2.718], [0.504, 0.802, 0.555], [8.585, 0.738, 7.797], [10.449, 7.828, 3.071], [10.066, 2.791, 0.949], [0.486, 7.917, 10.233], [0.814, 0.334, 3.174], [6.836, 4.022, 3.747], [9.435, 6.287, 10.384], [7.92, 9.059, 2.56], [10.836, 5.698, 4.778]], "Ta": [[0.64, 6.071, 3.087], [10.366, 0.155, 7.912], [6.346, 5.835, 7.943], [0.924, 9.162, 2.94], [6.554, 3.01, 5.427], [2.33, 9.101, 6.554], [0.566, 2.543, 10.593], [3.218, 4.068, 4.541], [10.298, 2.61, 5.349], [4.727, 7.448, 1.313], [2.267, 0.675, 4.594], [7.651, 8.621, 6.656], [4.563, 8.783, 9.441], [6.499, 3.349, 10.531], [6.759, 0.843, 8.429], [5.155, 7.384, 4.663], [9.54, 8.02, 9.239], [0.875, 9.797, 10.924], [10.121, 1.074, 2.179], [0.7, 5.742, 6.625], [3.679, 1.128, 9.953], [7.434, 9.954, 0.7]], "Ti": [[0.718, 5.947, 9.821], [7.209, 5.25, 2.516], [5.167, 1.47, 2.405], [3.258, 4.271, 1.356], [9.559, 4.937, 0.613], [3.258, 4.458, 9.232], [7.262, 10.701, 3.729], [8.584, 7.645, 3.497]]}}, "structure_relaxed_by_dft": {"cubic_cell_side_angstrom": 10.89, "positions_angstrom": {"O": [[1.867, 7.387, 3.229], [3.668, 0.722, 3.509], [4.715, 10.696, 8.941], [2.092, 9.273, 1.44], [4.026, 1.048, 0.773], [2.517, 2.624, 9.274], [4.473, 4.058, 10.754], [2.299, 10.603, 9.914], [6.208, 1.678, 6.77], [3.19, 8.498, 8.115], [0.27, 5.635, 1.207], [6.159, 2.401, 1.241], [4.599, 3.163, 5.361], [5.652, 8.928, 0.295], [3.514, 7.822, 10.656], [1.595, 9.624, 4.68], [6.704, 9.868, 7.637], [7.639, 2.366, 9.478], [8.322, 8.541, 10.59], [1.917, 3.046, 0.825], [6.152, 6.296, 1.278], [6.255, 7.173, 6.291], [2.347, 5.363, 10.527], [1.331, 7.446, 6.175], [9.289, 9.127, 7.568], [8.484, 2.627, 5.526], [6.869, 4.959, 9.452], [0.884, 9.828, 7.474], [10.733, 4.241, 9.953], [6.918, 6.72, 3.751], [2.952, 0.067, 6.236], [8.977, 0.333, 3.706], [4.331, 5.749, 4.425], [10.227, 9.958, 9.616], [1.936, 4.653, 3.085], [8.867, 8.015, 5.214], [10.525, 9.747, 1.557], [0.116, 1.522, 8.893], [6.755, 4.519, 6.567], [5.626, 7.435, 8.834], [4.527, 5.129, 8.107], [8.005, 7.128, 8.043], [6.318, 1.43, 4.009], [6.965, 10.883, 10.123], [2.309, 4.946, 5.901], [5.264, 2.14, 9.307], [7.769, 4.284, 0.884], [4.797, 8.289, 2.971], [6.74, 9.452, 5.003], [1.818, 2.555, 4.839], [8.966, 5.803, 2.508], [3.931, 8.399, 5.557], [10.812, 0.952, 6.075], [6.147, 10.748, 2.141], [10.624, 6.577, 8.153], [8.579, 0.488, 1.181], [10.733, 3.91, 6.612], [3.573, 6.005, 1.733], [1.726, 5.235, 8.289], [10.296, 2.609, 3.421], [4.069, 3.308, 2.712], [0.488, 0.806, 0.548], [8.545, 0.748, 7.735], [10.408, 7.802, 3.062], [10.029, 2.796, 0.908], [0.486, 7.894, 10.209], [0.811, 0.343, 3.159], [6.793, 4.014, 3.722], [9.41, 6.246, 10.338], [7.905, 9.018, 2.538], [10.764, 5.616, 4.764]], "Ta": [[0.59, 6.039, 3.065], [10.314, 0.12, 7.851], [6.331, 5.815, 7.914], [0.937, 9.133, 2.926], [6.547, 2.99, 5.399], [2.324, 9.049, 6.525], [0.577, 2.526, 10.495], [3.205, 4.072, 4.526], [10.312, 2.609, 5.331], [4.686, 7.433, 1.31], [2.239, 0.695, 4.615], [7.625, 8.579, 6.624], [4.536, 8.759, 9.399], [6.463, 3.357, 10.498], [6.723, 0.851, 8.385], [5.149, 7.382, 4.637], [9.493, 7.979, 9.212], [0.864, 9.768, 10.877], [10.078, 1.09, 2.172], [0.689, 5.712, 6.612], [3.664, 1.134, 9.903], [7.389, 9.899, 0.704]], "Ti": [[0.719, 5.938, 9.816], [7.188, 5.239, 2.501], [5.141, 1.464, 2.405], [3.22, 4.252, 1.363], [9.532, 4.874, 0.595], [3.244, 4.446, 9.187], [7.254, 10.667, 3.72], [8.556, 7.619, 3.499]]}}, "run_times": ["melt and quench on the learned potential PET-MAD-S 1.6 (with VASP's single points, to correct its pressure), 6 runs (98 to 101 atoms): 7,292 to 8,422 s each on 4 vCPUs (AMD EPYC).", "r²SCAN+rVV10 relaxation in VASP, 6 runs (98 to 101 atoms): 612 to 6,377 s each on 16 vCPUs (AMD EPYC).", "r²SCAN response to a field in VASP, 4 runs (98 to 101 atoms): 1,317 to 2,195 s each on 16 vCPUs (AMD EPYC, Intel Xeon).", "r²SCAN response to a field in VASP (again, by damped steps, as the Born charges had missed their sum rule), 2 runs (101 atoms): 2,015 to 2,637 s each on 16 vCPUs (Intel Xeon).", "r²SCAN+rVV10 force constants in VASP, 4 runs (98 to 101 atoms): 597 to 1,567 s each on 16 vCPUs (AMD EPYC, Intel Xeon).", "r²SCAN+rVV10 elastic constants in VASP, with no result: 1,687 s on 16 vCPUs (AMD EPYC).", "HSE06 levels in VASP, 4 runs (98 to 101 atoms): 348 to 544 s each on 16 vCPUs (AMD EPYC).", "r²SCAN optical spectrum in VASP, 4 runs (98 to 101 atoms): 574 to 835 s each on 16 vCPUs (AMD EPYC, Intel Xeon).", "r²SCAN+rVV10 elastic constants in VASP, 5 runs (98 to 101 atoms): 982 to 1,559 s each on 16 vCPUs (AMD EPYC, Intel Xeon)."]}